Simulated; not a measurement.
{"formula": "CrIrO4", "space_group": "Cmmm", "property": "Mössbauer parameters", "of": {"nucleus": "193Ir"}, "method": {"name": "r²SCAN", "program": "dft", "known_error": "These runs use the DFT code's usual PAW data, as the ground state did."}, "notes": ["The hyperfine field rests on the calculated magnetic order, leaves out its orbital and dipolar parts, which can be as large, and isn't given as a value. It has hardly been tested at this nucleus, and may be several times off.", "Spin–orbit coupling is left out, which can move the gradients at and beside Ir. In our tests it moved some heavy elements' by next to nothing, and Bi's in Bi₂Se₃ by over half.", "The gradients are those of the magnetic state, whose order, uneven filling of the orbitals or slight distortion can give a site a gradient or an asymmetry that the structure's symmetry forbids.", "The gradient at Ir depends on how its open d shell is filled, which spin–orbit coupling, left out here, can change. In our tests on four salts of Fe with nearly degenerate d orbitals, the splittings were mostly 1.6 to 3 times too large.", "The remaining notes are on the crystal's structure and ground state.", "The magnetic orders were compared without spin–orbit coupling, which is strong on Ir, and can change which is lowest.", "r²SCAN+U can choose the wrong magnetic order, or give one to a crystal that really has none."], "caution": "The crystal's structure or ground state is in some doubt; see the notes after the results.", "structure": {"cell": {"a": 6.291, "b": 6.351, "c": 3.068}, "sites": [["Cr", "2a", 0, 0, 0], ["Ir", "2c", 0.5, 0, 0.5], ["O", "4h", 0.1936, 0, 0.5], ["O", "4i", 0, 0.3057, 0]], "relaxed_in": "r²SCAN+U (U = 1 eV on Cr)", "starting_structure": "a calculated one from the Materials Project"}, "values": {"sites": {"Ir": {"isomer_shift_mm_per_s": -0.32, "quadrupole_splitting_mm_per_s": -2.98, "Vzz_1e21_V_per_m2": -19.3, "asymmetry": 0.05, "Vzz_axis": "along c", "contact_hyperfine_field_T": null}}}, "ground_state": {"method": "r²SCAN+U", "program": "dft", "energy_above_hull_meV_per_atom": 0, "magnetic_order": "ferrimagnetic", "kind_of_order_is_decided_in_this_method": false}, "notes_on_the_results": {"notes": ["The parameters are for atoms at rest. Velocities are for the γ ray of 73 keV. They are calculated without the U, on the structure and in the magnetic order that r²SCAN+U gave. The splitting has the sign of eQVzz, for the ground level's tabulated quadrupole moment Q of +751 mb (Stone, IAEA, INDC(NDS)-0833, 2021).", "At Ir the calculation gives a contact hyperfine field of +47.5 T, counted as positive along the crystal's net spin moment.", "By Löwdin's projections in the DFT code, Ir's d orbitals hold 6.89 electrons, and dxy + dx²−y² − (dxz + dyz)/2 − dz² is −0.11, with z along the axis of Vzz. These counts move charge from anions to cations, so they compare only between sites with like neighbours, and to about 0.03 electron. A positive imbalance makes Vzz more positive, but uneven p orbitals, which aren't counted, often outweigh it.", "The isomer shift is against Ir metal, from the density at the nucleus by a straight line that is fitted to the measured shifts of 7 sites. So few sites make the known error itself unsure, and five of them are complex ions, which we calculated in salts of our own choice.", "The remaining notes are on the crystal's structure and ground state.", "The magnetic order is undecided, since the lowest states are too close to rank with confidence.", "The electrons with a U may settle in several states, and this is the lowest that a search found in this cell.", "The crystal comes out as a metal with its U, which suits insulators: a U favours moments, and an order of charges or orbitals that would open a gap can be missed."]}, "run_times": {"this_property": ["r²SCAN single point with electric field gradients (6 atoms, 6,156 k-points, spin-polarised): 5.7 min on 4 vCPUs (Intel Xeon).", "r²SCAN single point with electric field gradients on a coarser k-mesh as a check (6 atoms, 2,940 k-points, spin-polarised): 57 s on 4 vCPUs (Intel Xeon).", "r²SCAN single point, 3 runs (6 atoms, spin-polarised): from 9 s (144 k-points) to 62 s (1,440 k-points) on 4 vCPUs (AMD EPYC), summing to 2.1 min.", "Together these used 35 vCPU-minutes."]}}